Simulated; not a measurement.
{"material": "amorphous La₆₃Al₁₉Hf₉Y₉ oxynitride with 32% N", "nominal_atomic_percent": {"Al": 8.15, "Hf": 3.86, "La": 27.02, "N": 18.28, "O": 38.84, "Y": 3.86}, "how_its_cells_were_made": "The learned potential PET-MAD-S 1.6 cooled 6 melts of about 98 atoms (starting temperature 3900 to 4200 K) at 87 to 93 K/ps, with its pressure corrected to DFT's, to 45% of their starting temperature, and then to 300 K in a few ps. VASP, in r²SCAN+rVV10 without spin, then relaxed each glass's atoms and volume at 0 K. Springs kept the hot anions from pairing. So fast a quench leaves more disorder than a real glass has, and the composition may really crystallise or unmix.", "cell": "Number 6 of 6. One cell's values scatter about the glass's.", "atoms_in_the_cell": {"Al": 8, "Hf": 4, "La": 26, "N": 18, "O": 38, "Y": 4}, "structure": {"method": "A learned potential's quench, last relaxed in r²SCAN+rVV10 by our DFT code.", "cubic_cell_side_angstrom": 11.652, "positions_angstrom": {"Al": [[8.73, 2.48, 2.29], [3.36, 3.56, 9.59], [11.41, 7.05, 11.46], [9.45, 3.69, 7.41], [2.72, 3.87, 6.75], [4.82, 0.34, 6.53], [4.08, 8.28, 3.59], [8.42, 2.97, 10.29]], "Hf": [[8.31, 8.81, 10.85], [11.25, 0.1, 3.34], [5.44, 8.59, 9.38], [5.38, 3.01, 4.12]], "La": [[7.69, 10.82, 1.91], [10.32, 0.81, 0.08], [0.31, 6.66, 6.2], [6.31, 5.38, 10.13], [9.36, 5.15, 1.07], [0.13, 4.0, 9.52], [9.83, 0.51, 7.92], [8.21, 5.01, 4.86], [5.07, 6.16, 6.27], [4.22, 9.83, 0.79], [3.14, 9.36, 6.16], [7.04, 8.97, 6.19], [11.06, 3.05, 4.89], [0.1, 9.03, 9.16], [1.97, 2.95, 1.08], [3.01, 0.43, 3.41], [6.25, 6.68, 2.15], [8.01, 0.84, 4.93], [1.08, 8.61, 2.75], [2.51, 0.5, 10.19], [6.45, 0.21, 10.01], [1.24, 1.11, 6.94], [2.95, 5.24, 3.88], [2.64, 6.69, 8.86], [6.07, 2.88, 7.62], [5.85, 2.69, 0.86]], "N": [[10.75, 0.47, 5.32], [10.01, 7.82, 10.43], [5.13, 0.97, 8.2], [7.06, 2.48, 3.08], [2.26, 2.89, 8.26], [3.95, 7.55, 1.93], [0.51, 11.42, 8.71], [9.44, 0.82, 2.54], [7.63, 8.53, 1.11], [4.61, 8.01, 7.7], [10.14, 5.0, 6.23], [3.98, 2.73, 2.73], [8.29, 2.66, 6.38], [6.59, 4.96, 0.66], [1.41, 7.8, 11.0], [2.6, 7.61, 4.53], [8.87, 2.8, 0.45], [8.96, 4.34, 9.13]], "O": [[1.96, 5.1, 1.94], [9.69, 3.78, 3.1], [4.54, 7.2, 10.56], [8.51, 10.8, 6.65], [2.67, 11.51, 0.83], [8.91, 1.35, 9.77], [11.05, 8.07, 4.39], [7.31, 7.38, 9.6], [6.65, 2.82, 10.09], [0.83, 1.6, 2.82], [8.73, 10.75, 11.41], [1.6, 3.57, 5.35], [0.65, 1.98, 11.07], [4.33, 3.73, 5.95], [0.11, 6.16, 8.53], [4.44, 10.21, 10.13], [3.74, 2.44, 10.94], [5.91, 0.04, 0.71], [10.23, 8.33, 7.25], [3.14, 0.22, 5.92], [4.56, 4.59, 8.74], [11.23, 5.26, 11.4], [2.41, 4.75, 10.53], [8.49, 9.66, 4.19], [2.6, 5.63, 6.75], [1.58, 8.39, 7.51], [10.91, 2.61, 7.57], [5.38, 10.39, 6.17], [7.38, 6.46, 6.69], [5.64, 5.06, 4.09], [11.02, 7.22, 1.55], [4.04, 10.03, 3.24], [7.13, 9.8, 9.29], [10.83, 10.08, 2.25], [5.65, 1.39, 5.36], [8.46, 6.36, 3.03], [5.52, 7.9, 4.56], [1.23, 10.59, 4.02]], "Y": [[10.26, 9.75, 5.57], [2.85, 6.44, 0.37], [9.48, 8.23, 2.7], [9.28, 6.58, 8.4]]}}, "density": {"method": "The volume that VASP's r²SCAN+rVV10 gave after the learned potential's quench.", "known_error": "It was 4% from the measured density (root mean square) in 45 oxide glasses and dense films.", "g_per_cm3": 6.04}, "thermal_conductivity": {"method": "Calculated by the harmonic theory of Allen and Feldman, in r²SCAN+rVV10 without spin, by our plane-wave PAW DFT code. That relaxed the cell's atoms again at its volume, to 0.003 eV/Å, and found its force constants by perturbation theory, at 500 eV and Γ. They were interpolated to 4×4×4 wavevectors, with the long-ranged forces of the Born charges. A mode's diffusivity sums its couplings to the others by the heat flux, and we gave that sum's delta function a Gaussian's standard deviation of 0.92 meV, which is four spacings of the lower half of the modes. The modes have Bose–Einstein statistics, and the structure is frozen at every temperature. Anharmonicity, the long free paths of sound waves, any electrons' heat and a film's interfaces are left out.", "known_error": "It usually reads low, and it failed its check on films. For about 55 bulk oxide glasses at room temperature, it gave a median 0.8 of the measured value, and 0.65 to 1.1 for eight in ten. About a quarter of those were measured as diffusivities, which we multiplied by our own heat capacities. For 19 oxide and nitride films the median was 0.8 too, but that range was 0.5 to 1.6, and it predicted the changes between one laboratory's films no better than assuming none. In–Zn and In–Ga–Zn oxides read 0.45 to 0.75, and no oxide of Hf or Zr could be checked. Other temperatures are nearly unchecked, and the cold values can be much lower still, as Si₃N₄'s was at 100 K.", "cautions": ["Some of these results are doubtful; see the notes after them."], "at_300_k_w_per_m_k": 0.719, "along_x_y_and_z_at_300_k_w_per_m_k": [0.667, 0.774, 0.716], "by_temperature_w_per_m_k": {"100 K": 0.407, "150 K": 0.535, "200 K": 0.622, "250 K": 0.68, "300 K": 0.719, "400 K": 0.766, "500 K": 0.792, "600 K": 0.807}, "notes_on_the_results": {"cautions": ["In this cell, some interpolated modes away from Γ are imaginary, and are left out."]}}, "dielectric_response": {"method": "Perturbation theory in r²SCAN+rVV10 by our DFT code, on a shifted 2×2×2 mesh, with the ions' part from the harmonic modes at Γ. One soft mode can dominate that part in a cell.", "known_error": "These weren't themselves checked against measurements. In 356 oxide cells both constants were a median 2% above those of a method in VASP, whose static constant erred by about 25% against measured oxides. That one was 1.6 to 1.8 times too high for five of nine films with much La or Zr, and only 0.4 to 0.6 of the four highest measured constants, those of Nb₂O₅, SrTa₂O₆, LaLuO₃ and a bismuth borate.", "electronic_dielectric_constant": 4.93, "static_dielectric_constant": 23.4, "mean_born_charges_e": {"Al": 2.51, "Hf": 3.87, "La": 4.01, "N": -3.1, "O": -2.6, "Y": 3.71}}, "run_times": ["r²SCAN+rVV10 relaxation, perturbation theory with a field and Allen–Feldman sums in our DFT code (98 atoms): 733 s on 16 vCPUs (AMD EPYC)."]}